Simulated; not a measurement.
{"formula": "GdZnSbO", "space_group": "P4/nmm", "property": "altermagnetism and spin splitting", "method": {"name": "r²SCAN", "program": "dft", "known_error": "Its classing of a given order agreed with a second analysis for all 137 antiferromagnets in our tests, so it is as sure as the calculated order and structure."}, "notes": ["In the calculated order, spins are opposed in all of the Gd–Gd pairs at 3.60 Å and in none at 4.10 Å. The real crystal's pattern can be another.", "The values leave out spin–orbit coupling.", "The remaining notes are on the crystal's structure and ground state.", "With spin–orbit coupling a gap in r²SCAN is usually too narrow, so it needn't be nearer the real one than the gap without.", "r²SCAN can choose the wrong magnetic order, or give one to a crystal that really has none."], "caution": "The crystal's structure or ground state is in some doubt; see the notes after the results.", "structure": {"origin_choice": 2, "cell": {"a": 4.099, "c": 9.463}, "sites": [["Gd", "2c", 0.25, 0.25, 0.3875], ["Zn", "2a", 0.75, 0.25, 0], ["Sb", "2c", 0.25, 0.25, 0.8141], ["O", "2b", 0.75, 0.25, 0.5]], "relaxed_in": "r²SCAN", "starting_structure": "a calculated one, made by putting other elements into a structure from the Materials Project or the Crystallography Open Database and relaxing it with the learned potential PET-OMat"}, "values": {"is_altermagnet": false, "largest_spin_moment_within_a_sphere_μB": 6.86}, "ground_state": {"method": "r²SCAN", "program": "dft", "energy_above_hull_meV_per_atom": 0, "magnetic_order": "antiferromagnetic"}, "notes_on_the_results": {"notes": ["It isn't an altermagnet, since an inversion takes one spin's atoms to the other's, which makes the two spins' bands the same at every k-point. None of the orders that were searched is one.", "The remaining notes are on the crystal's structure and ground state.", "Without spin–orbit coupling, a narrow gap in r²SCAN of a compound of Sb, Te, Hg or Tl can be too wide as well as too narrow."]}}